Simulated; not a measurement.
{"film": "amorphous In–Zn oxide (In:Zn = 1:5)", "defect": "one added H", "method": "Plane-wave PAW DFT in VASP 6.6.1, with the potentials In_d, Ga_d_GW, Zn, O and H, at 450 eV, in a periodic amorphous cell of about 72 metal atoms, made self-consistent at the one k-point (¼, ¼, ¼). Each run begins with a rough one in PBEsol, which in a charged cell gives a BRMIX warning, as it starts from neutral atoms. Every run is a single point at a structure that r²SCAN relaxed in our DFT code, in a cell that a learned potential had quenched. A defect's structure is a minimum from a search about one site. It needn't be the lowest there, nor its charge the stable one. The cell has one defect for about 100 O, and a uniform background cancels any charge. Its O are matched to the perfect film's by the least movement, which also names any vacant site, and a distance from the defect is from the nearest of that site and its H. r²SCAN and LAK are meta-GGAs, and HSE06 is a screened hybrid. A shift is a core electron's binding energy, as XPS sees it, less its element's mean in the perfect cell. An initial-state shift has no hole, and is that of the depth of r²SCAN's 1s level, for the metals too. A shift with the hole comes from the cost in total energy of taking an electron from one atom's O 1s, In 3d, Ga 2p or Zn 2p shell and out of the cell, while the valence electrons relax, without spin, and the atoms and the other core electrons are held. That cost less the 1s level's depth is set against its mean over eight O, or two atoms of that metal, drawn at random from the perfect cell, and the difference is added to the initial-state shift. A defect's cell is aligned with the perfect one on the levels of the half of the atoms that lie furthest from the defect. The atoms described are any hydroxyl's O, the nearest metal to any H on metal and, where electrons are trapped, the nearby metal or pair of metals whose spheres gain most s electrons in r²SCAN. Beside an H, those must also match the metals that hold the electrons in our DFT code. If that leaves no O or no metal, the most changed one is added, which is that within 4 Å whose 1s level the defect moves most, up or down. In, Ga and Zn count as bonded to O within 2.65, 2.35 and 2.5 Å, and to H within 2.45, 2.2 and 2.25, and H to O within 1.3.", "film's_making": "The film is modelled by 6 cubic, periodic and stoichiometric cells of 150 atoms, with no surface and no hydrogen of their own. A learned potential cooled each from a melt, at 30 K/ps from 1,900 to 700 K, at no pressure. Most compositions were cooled more slowly, but those like this one then tend to crystallise. 2 more of this film's cells were dropped for beginning to crystallise. r²SCAN relaxed the cells to zero pressure, though a cube keeps a shear stress of about 1 GPa, and aged them: it put a vacancy (neutral, and +2) or a proton at each O, or a hydride beside each metal atom, relaxed, undid that and relaxed again, and kept any form that was over 0.04 eV lower with no O–O or metal–metal bond. A wider search can still find lower ones. A sputtered or ALD film isn't made so, and its structure may differ.", "known_errors": "An initial-state shift can have the wrong sign beside a defect: in our first 450 or so defects, r²SCAN's hole added 0.4 to 1.0 eV at a hydroxyl, and took 0.3 to 1.0 eV from a metal with trapped electrons, 0.2 ± 0.1 from a hydride's metal and 0.1 ± 0.2 from an O beside a vacancy. Beside a charged defect that was alone, with no free carriers, the shifts would be roughly 0.2 eV higher for each positive charge and lower for each negative one, which can be 100% of them, and that isn't added. The few drawn atoms leave the zero of the shifts with a hole unsure by about 0.04 eV, or 8% of a shift of 0.5 eV. In five defects' cells, a cutoff of 600 eV or four k-points moved r²SCAN's shifts by at most 0.01 eV, or 2% of their mean size. Between gases, such shifts were within about 5% of those of PySCF with all electrons, though each metal had only two or three gases. No larger cell was tried, and no second code has repeated a film.", "lab_check": "Against hydroxyls' measured O 1s shifts in eight crystalline hydroxides and oxyhydroxides, r²SCAN's were 14% (0.16 eV) off on average, mostly too small, which passes our bar of 25%. LAK's and HSE06's were 12% off. In amorphous InGaZnO₄, ZnGa₂O₄ and ZnAl₂O₄, seven separations of O 1s from a metal's line, less the same in that metal's own oxide, were 92% (0.23 eV) off in r²SCAN, which misses that bar, though the sources themselves scatter by 0.1 to 0.3 eV. The shifts of metal–metal bonds in GaSe and InSe had the right sign and were 33% too small, but are too few for a test. No shift at a vacancy or a hydride was checked.", "series": "XPS shifts: added H atoms in amorphous In–Zn oxide (In:Zn = 1:5)", "cell": {"name": "cell 2, site 143", "atoms_with_no_defect": "In12 Zn60 O78", "side_Å": 12.24, "film's_density_g/cm³": 5.92}, "charge": "−1", "hydrogen_is": "H on metal", "atoms_within_4_Å_of_the_defect_or_described_below,_by_their_numbers_in_this_cell,_xyz_in_Å": "H 150: 0.00 0.00 0.00; Zn 50: 0.71 -0.25 1.46; Zn 68: -0.77 1.46 0.14; O 93: -0.79 1.16 -1.92; O 116: -0.80 -1.77 1.45; O 149: 2.13 1.11 0.85; Zn 16: -1.53 -0.61 -2.12; Zn 12: 1.06 0.71 -2.37; O 124: 2.09 -0.78 -1.52; O 143: -2.06 0.84 1.57; Zn 14: -2.50 -0.96 0.95; O 119: -0.67 -2.36 -1.84; O 82: 0.17 3.16 0.40; Zn 61: -0.89 -3.07 0.00; O 148: -3.07 -0.58 -0.84; Zn 27: 1.92 2.83 -0.36; O 107: 0.52 0.91 3.28; O 111: 1.74 -1.64 2.51; In 7: 3.53 0.19 -0.33; In 8: 1.44 -2.70 -1.82; Zn 29: -1.39 0.88 3.46; O 72: 1.95 2.49 -2.28; Zn 37: -3.62 1.35 -0.97; Zn 57: 0.03 -2.83 2.82", "about_this_form": ["This form came from a search for H on metal, which usually isn't the lowest at this charge: in r²SCAN a hydroxyl beside a metal–metal bond is often lower."], "atoms": [{"line": "O 1s of atom 116", "is": "the most changed O within 4 Å", "neighbours_(and_how_many_O_each_metal_has)": "Zn at 1.92 Å (4 O), Zn at 1.94 Å (4 O), Zn at 1.95 Å (4 O), Zn at 2.14 Å (4 O)", "from_the_defect_Å": 2.42, "in_the_perfect_film": "Zn at 1.93 Å (4 O), Zn at 1.96 Å (4 O), Zn at 1.97 Å (4 O), Zn at 1.99 Å (4 O)", "moved_from_there_Å": 0.34, "initial-state_shift_in_r²SCAN_eV": -0.24, "of_which_the_change_from_the_perfect_film_eV": -0.62, "shift_with_the_hole_eV": {"r²SCAN": -0.23, "LAK": -0.27, "HSE06": -0.25}}, {"line": "Zn 2p of atom 50", "is": "the nearest metal to an H on metal", "neighbours": "O at 2.03, 2.06, 2.14 and 2.16 Å; H at 1.64 Å; nearest metal Zn at 2.62 Å", "from_the_defect_Å": 1.64, "in_the_perfect_film": "O at 1.93, 1.96, 2.02 and 2.05 Å; nearest metal Zn at 2.76 Å", "moved_from_there_Å": 0.87, "initial-state_shift_in_r²SCAN_eV": 0.44, "of_which_the_change_from_the_perfect_film_eV": -0.16, "shift_with_the_hole_eV": {"r²SCAN": 0.19, "LAK": 0.16, "HSE06": 0.18}}], "other_atoms_within_4_Å": {"columns": "the atom (and its neighbours), its distance from the defect in Å, its initial-state shift in r²SCAN, and the change in that from the perfect film, in eV", "rows": ["Zn 68 (3 O and 1 H, was 4 O) 1.66 0.61 0.06", "O 93 (Zn4) 2.38 0.10 -0.28", "O 149 (InZn3) 2.55 -0.02 -0.26", "Zn 16 (4 O) 2.69 -0.20 -0.11", "Zn 12 (4 O) 2.69 -0.05 -0.14", "O 124 (In2Zn, was In2Zn2) 2.70 -0.20 -0.51", "O 143 (InZn3) 2.73 -0.14 -0.25", "Zn 14 (4 O) 2.85 -0.15 -0.18", "O 119 (InZn3) 3.07 0.17 -0.02", "O 82 (Zn4) 3.19 0.05 0.04", "Zn 61 (4 O) 3.19 0.27 -0.15", "O 148 (Zn4) 3.23 -0.27 -0.01", "Zn 27 (4 O) 3.44 0.14 0.07", "O 107 (InZn3) 3.44 0.34 0.44", "O 111 (InZn3) 3.47 0.54 -0.01", "In 7 (5 O) 3.55 0.13 -0.27", "In 8 (5 O) 3.56 0.34 -0.12", "Zn 29 (4 O) 3.83 -0.17 0.10", "O 72 (Zn4) 3.89 -0.17 0.04", "Zn 37 (4 O) 3.99 0.21 0.06", "Zn 57 (4 O) 3.99 0.15 -0.17"]}, "initial-state_shifts_in_r²SCAN_of_the_cell's_78_O": {"mean_change_from_the_perfect_film_of_the_11_within_4_Å_eV": -0.13, "greatest_eV": {"here": 0.69, "at_the_same_sites_in_the_perfect_film": 0.79}, "number_over_+0.8_eV": {"here": 0, "at_the_same_sites_in_the_perfect_film": 0}}, "rough_addition_to_the_shifts_beside_the_defect_if_it_were_alone,_with_no_background_or_free_carriers,_as_a_point_charge_in_the_film's_calculated_static_permittivity_eV": -0.23, "mean_seconds_for_one_hole_on_16_vCPUs,_with_the_last_two_starting_from_r²SCAN's_orbitals": {"the start in PBEsol": 204, "r²SCAN": 308, "LAK": 326, "HSE06": 2222}, "run_times": ["r²SCAN ground state, with core levels and field gradients, in VASP, 2 runs (150 to 151 atoms): 463 to 553 s each on 16 vCPUs (AMD EPYC, Intel Xeon).", "single points with a core hole in r²SCAN, then LAK, then HSE06, in VASP, 2 runs (151 atoms): 2,311 to 3,814 s each on 16 vCPUs (AMD EPYC).", "LAK ground state, with core levels and field gradients, in VASP (151 atoms): 302 s on 16 vCPUs (Intel Xeon).", "HSE06 ground state, with core levels and field gradients, in VASP (151 atoms): 2,248 s on 16 vCPUs (AMD EPYC)."]}